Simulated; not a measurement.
{"material": "ZrSSe on WSSe", "family": "stacked monolayers of transition-metal dichalcogenides", "design": {"first": "WSSe", "second": "ZrSSe"}, "what": "The band offsets of one monolayer on another. The barrier for an electron is the second sheet's conduction edge less the first's, and for a hole the first's valence edge less the second's. Where a sheet's two faces are of different elements, the one named last faces the other sheet. A polar sheet's free structure may be given either way up. No sheet's stability was tested. Structures are Cartesian, in Å.", "method": "Each free sheet is relaxed in r²SCAN+rVV10 within its structure type, after a rough relaxation in PBEsol. Its band edges against the vacuum are HSE06's, with r²SCAN's shift by spin–orbit coupling. A slightly strained common cell, relaxed in r²SCAN+rVV10, adds the dipole that joining makes. It stands for a twisted or incommensurate stack, on which the spacing and binding depend. The sheets' mixing of states and screening of each other are left out, as are excitons, and an alloy is one ordered cell. All is in VASP, without spin polarisation.", "check_against_measurements": {"summary": "Five measured barriers for electrons, all between dichalcogenides of Mo, W or Pt, were missed by 0.07 eV on average, and the difference between two that share a sheet by 0.13 eV, against 0.29 for predicting no change. Three are differences of excitons' energies that neglect their binding, so are probably too small (Baranowski 2017, Catanzaro 2023, Zhao 2024), one is converted from a valence offset (Li 2021, with Goryca 2019's gaps), and the only one from tunnelling spectra was missed by 0.26 eV (Zhang 2025). No polar sheet, no sheet of Zr, Hf or Pd, and no gap or binding energy was checked.", "properties": {"barrier for electrons": {"bar": "missed, with only five measured junctions and four independent changes, where it asks for six of each (their error in a change was 0.13 eV, against 0.29 for predicting none)", "least_change_taken_as_resolved": "0.3 eV"}}, "failed": {"barrier for holes": "an error in a change of 1.12 eV, against a bar of 0.35 and 1.07 for predicting no change, mostly through three doubtful measurements among nine"}}, "first": {"name": "WSSe", "formula": "WSeS", "structure_type": "trigonal prisms, like MoS₂", "edges_against_the_facing_vacuum_eV": {"r2SCAN": {"valence": -5.272, "conduction": -3.432}, "HSE06": {"valence": -5.459, "conduction": -3.272}, "HSE06_with_spin_orbit_shift": {"valence": -5.229, "conduction": -3.325}}, "edges_in_this_cell's_zone": ["K", "K"], "gap_eV": 1.904, "least_direct_gap_eV": 1.904, "vacuum_rise_from_far_to_facing_side_eV": -0.709, "before_relaxing": {"symbols": ["S", "W", "Se"], "cell": [[3.1702, 0.0, 0.0], [-1.5851, 2.745474, 0.0], [0.0, 0.0, 17.387262]], "positions": [[0.0, 1.830316, 7.0], [0.0, 0.0, 8.583144], [0.0, 1.830316, 10.387262]]}, "relaxed": {"symbols": ["S", "W", "Se"], "cell": [[3.237731, 0.0, 0.0], [-1.618866, 2.803957, 0.0], [0.0, 0.0, 17.230382]], "positions": [[-0.0, 1.869305, 7.0], [-0.0, 0.0, 8.529773], [-0.0, 1.869305, 10.230382]]}}, "second": {"name": "ZrSSe", "formula": "ZrSeS", "structure_type": "octahedra, like CdI₂", "edges_against_the_facing_vacuum_eV": {"r2SCAN": {"valence": -6.253, "conduction": -5.174}, "HSE06": {"valence": -6.505, "conduction": -5.016}, "HSE06_with_spin_orbit_shift": {"valence": -6.389, "conduction": -5.012}}, "edges_in_this_cell's_zone": ["Γ", "M"], "gap_eV": 1.376, "least_direct_gap_eV": 1.981, "vacuum_rise_from_far_to_facing_side_eV": 0.084, "before_relaxing": {"symbols": ["S", "Zr", "Se"], "cell": [[3.6751, 0.0, 0.0], [-1.83755, 3.18273, 0.0], [0.0, 0.0, 17.151943]], "positions": [[-0.0, 2.12182, 7.0], [0.0, 0.0, 8.450097], [1.83755, 1.06091, 10.151943]]}, "relaxed": {"symbols": ["S", "Zr", "Se"], "cell": [[3.73564, 0.0, 0.0], [-1.86782, 3.235159, 0.0], [0.0, 0.0, 17.006284]], "positions": [[-0.0, 2.156773, 7.0], [-0.0, 0.0, 8.38677], [1.86782, 1.078386, 10.006284]]}}, "alignment": "type II, with electrons in ZrSSe and holes in WSSe, 0.33 eV apart", "barriers_from_first_into_second_eV": {"electron": -1.575, "hole": 1.047}, "stack": {"principal_strains": [[-0.0004, -0.0004], [0.0004, 0.0004]], "spacing_A": 3.513, "rigid_binding_meV_per_A2": 15.83, "rise_of_second_sheet_by_the_dipole_eV": 0.112, "before_relaxing": {"symbols": ["S", "W", "Se", "S", "W", "Se", "S", "W", "Se", "S", "W", "Se", "S", "Zr", "Se", "S", "Zr", "Se", "S", "Zr", "Se"], "cell": [[6.472891, 0.0, 0.0], [-3.236446, 5.605687, 0.0], [0.0, 0.0, 23.512666]], "positions": [[0.0, 1.868563, 7.0], [0.0, 0.0, 8.529773], [0.0, 1.868563, 10.230382], [-1.618223, 4.671406, 7.0], [-1.618223, 2.802844, 8.529773], [-1.618223, 4.671406, 10.230382], [3.236445, 1.868563, 7.0], [3.236445, 0.0, 8.529773], [3.236445, 1.868563, 10.230382], [1.618222, 4.671406, 7.0], [1.618222, 2.802844, 8.529773], [1.618222, 4.671406, 10.230382], [2.46763, 0.17, 16.512666], [3.546445, 2.038562, 15.125896], [1.388815, 2.038563, 13.506382], [-0.768815, 2.038562, 16.512666], [0.31, 3.907125, 15.125896], [-1.84763, 3.907125, 13.506382], [2.46763, 3.907125, 16.512666], [0.31, 0.17, 15.125896], [4.625261, 0.17, 13.506382]]}, "relaxed": {"symbols": ["S", "W", "Se", "S", "W", "Se", "S", "W", "Se", "S", "W", "Se", "S", "Zr", "Se", "S", "Zr", "Se", "S", "Zr", "Se"], "cell": [[6.472891, 0.0, 0.0], [-3.236446, 5.605687, 0.0], [0.0, 0.0, 23.750439]], "positions": [[-4.1e-05, 1.868521, 7.000092], [4e-05, -8.7e-05, 8.530634], [-0.00097, 1.868699, 10.23245], [-1.618155, 4.671485, 7.0], [-1.618249, 2.803118, 8.530627], [-1.617654, 4.672662, 10.229908], [3.236527, 1.868527, 7.000098], [3.236621, -5.3e-05, 8.530521], [3.236748, 1.868729, 10.233185], [1.618296, 4.671359, 7.00005], [1.618221, 2.802677, 8.530653], [1.618531, 4.669854, 10.231373], [2.467266, 0.170082, 16.750334], [3.54668, 2.038758, 15.364578], [1.389391, 2.038779, 13.743366], [-0.768999, 2.038541, 16.750439], [0.309869, 3.907063, 15.363908], [-1.847768, 3.905906, 13.745329], [2.467117, 3.907119, 16.750367], [0.309958, 0.169946, 15.363638], [4.625237, 0.170939, 13.744123]]}}, "run_times": ["r²SCAN+rVV10 relaxation of a free sheet in VASP, on 10×10 k-points (3 atoms): 328 s on 16 vCPUs (Intel Xeon).", "r²SCAN and HSE06 bands of a free sheet in VASP, on 18×18 k-points (3 atoms): 591 s on 16 vCPUs (AMD EPYC).", "r²SCAN bands of a free sheet with spin–orbit coupling in VASP, on 36×36 k-points (3 atoms): 524 s on 16 vCPUs (AMD EPYC).", "r²SCAN+rVV10 relaxation of a free sheet in VASP, on 9×9 k-points (3 atoms): 398 s on 16 vCPUs (AMD EPYC).", "r²SCAN and HSE06 bands of a free sheet in VASP, on 12×12 k-points (3 atoms): 125 s on 16 vCPUs (Intel Xeon).", "r²SCAN bands of a free sheet with spin–orbit coupling in VASP, on 24×24 k-points (3 atoms): 272 s on 16 vCPUs (AMD EPYC).", "r²SCAN+rVV10 search for the stack's spacing in VASP, on 4×4 k-points (21 atoms): 938 s on 16 vCPUs (AMD EPYC).", "r²SCAN+rVV10 relaxation of the stack in VASP, on 4×4 k-points (21 atoms): 524 s on 16 vCPUs (AMD EPYC).", "r²SCAN+rVV10 energy and dipole of the stack in VASP, on 4×4 k-points (21 atoms): 312 s on 16 vCPUs (Intel Xeon).", "r²SCAN+rVV10 energy and dipole of the stack's lower sheet in VASP, on 4×4 k-points (12 atoms): 149 s on 16 vCPUs (AMD EPYC).", "r²SCAN+rVV10 energy and dipole of the stack's upper sheet in VASP, on 4×4 k-points (9 atoms): 188 s on 16 vCPUs (AMD EPYC)."]}